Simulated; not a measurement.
{"series": "Ions by the loss of CO from Ru(CO)ₙ(PF3), in the gas", "what_changes": "the number of CO ligands, n", "about": "These values are gathered from the members' own records, and the series may have further members that aren't given here. A pair of members is compared in the methods that have both. The methods disagree on it if two put it in opposite orders, each by more than any stated margin, and it's otherwise too close to tell if one is within that margin. Signs are counted likewise. A percentage is null where the mean size is within the margin. Agreement between methods doesn't show that they're right.", "quantities": [{"quantity": "the threshold at 0 K of dissociative ionisation, in eV", "methods_and_checks": ["A threshold is the least energy that an electron has to bring for the parts at rest, with no barrier or resonance calculated, and a negative one means that the step gives out energy. Single points in PySCF, in a triple-zeta basis with diffuse functions (quadruple zeta for CCSD(T)), on ωB97X-D3(BJ) structures, with a shared spin–orbit shift and, unless the value is vertical, zero-point energy. A member may never have been made. Each ion has the lowest form that any start reached. Other isomers weren't searched for, and may lie lower. The check that follows covers only the members that are marked as within it. On 16 measured thresholds of dissociative ionisation (of halomethanes, three hydrides and three carbonyls), ωB97M-V is off by a mean of 0.25 eV (2.1%), which passes the limit of 3% that was set beforehand, as do its trends."], "members": [{"member": "e⁻ + Ru(CO)2(PF3) → Ru(CO)(PF3)⁺ + CO + 2 e⁻", "note": "ωB97M-V lies 0.39 eV outside the other functionals' range for this value, so the main value is unsure. In smaller compounds of transition metals where it did so, CCSD(T) usually lay towards the others.", "ωB97M-V": 8.71, "PBE0-D3(BJ)": 9.1, "r²SCAN-D4": 9.32, "B2GP-PLYP-D3(BJ)": 9.43}, {"member": "e⁻ + Ru(CO)3(PF3) → Ru(CO)2(PF3)⁺ + CO + 2 e⁻", "note": "ωB97M-V lies 0.44 eV outside the other functionals' range for this value, so the main value is unsure. In smaller compounds of transition metals where it did so, CCSD(T) usually lay towards the others.", "ωB97M-V": 8.8, "PBE0-D3(BJ)": 9.23, "r²SCAN-D4": 9.44, "B2GP-PLYP-D3(BJ)": 9.53}, {"member": "e⁻ + Ru(CO)4(PF3) → Ru(CO)3(PF3)⁺ + CO + 2 e⁻", "note": "ωB97M-V lies 0.41 eV outside the other functionals' range for this value, so the main value is unsure. In smaller compounds of transition metals where it did so, CCSD(T) usually lay towards the others.", "ωB97M-V": 8.65, "PBE0-D3(BJ)": 9.05, "r²SCAN-D4": 9.3, "B2GP-PLYP-D3(BJ)": 9.38}], "agreement": {"margin": 0.05, "all methods": {"on_each_member's_sign": {"agree": 3, "disagree": 0}, "on_each_pair's_order": {"agree": 2, "disagree": 0, "too_close_to_tell": 1}}, "PBE0-D3(BJ) against ωB97M-V": {"on_each_member's_sign": {"agree": 3, "disagree": 0}, "on_each_pair's_order": {"agree": 2, "disagree": 0, "too_close_to_tell": 1}, "mean_difference": 0.407, "mean_absolute_difference_as_percent_of_the_mean_size": 4.7, "mean_absolute_difference_in_changes_between_members_as_percent_of_their_mean_size": 26.7}, "r²SCAN-D4 against ωB97M-V": {"on_each_member's_sign": {"agree": 3, "disagree": 0}, "on_each_pair's_order": {"agree": 2, "disagree": 0, "too_close_to_tell": 1}, "mean_difference": 0.633, "mean_absolute_difference_as_percent_of_the_mean_size": 7.3, "mean_absolute_difference_in_changes_between_members_as_percent_of_their_mean_size": 26.7}, "B2GP-PLYP-D3(BJ) against ωB97M-V": {"on_each_member's_sign": {"agree": 3, "disagree": 0}, "on_each_pair's_order": {"agree": 2, "disagree": 0, "too_close_to_tell": 1}, "mean_difference": 0.727, "mean_absolute_difference_as_percent_of_the_mean_size": 8.3, "mean_absolute_difference_in_changes_between_members_as_percent_of_their_mean_size": 6.7}}}, {"quantity": "the threshold at 0 K of dissociative attachment, with the electron on what remains, in eV", "methods_and_checks": ["A threshold is the least energy that an electron has to bring for the parts at rest, with no barrier or resonance calculated, and a negative one means that the step gives out energy. Single points in PySCF, in a triple-zeta basis with diffuse functions (quadruple zeta for CCSD(T)), on ωB97X-D3(BJ) structures, with a shared spin–orbit shift and, unless the value is vertical, zero-point energy. A member may never have been made. Each ion has the lowest form that any start reached. Other isomers weren't searched for, and may lie lower. Thresholds of attachment aren't checked against measurements."], "members": [{"member": "e⁻ + Ru(CO)2(PF3) → Ru(CO)(PF3)⁻ + CO", "ωB97M-V": -0.01, "PBE0-D3(BJ)": 0.18, "r²SCAN-D4": 0.25, "B2GP-PLYP-D3(BJ)": 0.13}, {"member": "e⁻ + Ru(CO)3(PF3) → Ru(CO)2(PF3)⁻ + CO", "ωB97M-V": -0.22, "PBE0-D3(BJ)": -0.16, "r²SCAN-D4": -0.26, "B2GP-PLYP-D3(BJ)": -0.35}, {"member": "e⁻ + Ru(CO)4(PF3) → Ru(CO)3(PF3)⁻ + CO", "ωB97M-V": -0.6, "PBE0-D3(BJ)": -0.59, "r²SCAN-D4": -0.69, "B2GP-PLYP-D3(BJ)": -0.67}], "agreement": {"margin": 0.05, "all methods": {"on_each_member's_sign": {"agree": 2, "disagree": 0, "too_close_to_tell": 1}, "on_each_pair's_order": {"agree": 3, "disagree": 0}}, "PBE0-D3(BJ) against ωB97M-V": {"on_each_member's_sign": {"agree": 2, "disagree": 0, "too_close_to_tell": 1}, "on_each_pair's_order": {"agree": 3, "disagree": 0}, "mean_difference": 0.0867, "mean_absolute_difference_as_percent_of_the_mean_size": 31.3, "mean_absolute_difference_in_changes_between_members_as_percent_of_their_mean_size": 30.5}, "r²SCAN-D4 against ωB97M-V": {"on_each_member's_sign": {"agree": 2, "disagree": 0, "too_close_to_tell": 1}, "on_each_pair's_order": {"agree": 3, "disagree": 0}, "mean_difference": 0.0433, "mean_absolute_difference_as_percent_of_the_mean_size": 47.0, "mean_absolute_difference_in_changes_between_members_as_percent_of_their_mean_size": 59.3}, "B2GP-PLYP-D3(BJ) against ωB97M-V": {"on_each_member's_sign": {"agree": 2, "disagree": 0, "too_close_to_tell": 1}, "on_each_pair's_order": {"agree": 3, "disagree": 0}, "mean_difference": -0.02, "mean_absolute_difference_as_percent_of_the_mean_size": 41.0, "mean_absolute_difference_in_changes_between_members_as_percent_of_their_mean_size": 45.8}}}]}